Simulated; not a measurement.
{"formula": "Mn(BF4)2", "space_group": "C2/m", "property": "phonon spectrum", "method": {"name": "harmonic phonons by finite displacements in r²SCAN+U+rVV10", "program": "Our DFT code for the forces and phonopy 4.13 for the interpolation, with our own scripts for the force constants and sums", "known_error": "In our tests of r²SCAN, 11 of 136 crystals with a measured structure had an imaginary mode, and in 7 crystals whose lowest mode was at 20i to 73i cm⁻¹, VASP's lay within 9 cm⁻¹ of it."}, "notes": ["The force constants are from frozen waves at 6 distinct wavevectors, on a superlattice that is at least 10 Å across.", "The LO–TO splitting is from Born charges and ε∞ found by perturbation theory in our DFT code with PBEsol+U, on the crystal as relaxed in PBEsol+U, with a U of 3.9 eV on Mn, so the longitudinal modes and the highest frequency are less sure than the rest.", "The optical frequencies at Γ are without the shift of the longitudinal modes.", "The zone's boundary is listed only where a wave doubles the cell.", "The dispersion's lines are in the reciprocal axes of the conventional cell, and run from Γ up to the wave that doubles the primitive cell. A point with * is interpolated, which is least sure for the lowest branches, and can make a real mode imaginary. At ζ = 0 the longitudinal modes have their shift for that direction.", "A negative frequency is an imaginary one.", "Wavevectors q are in the reciprocal axes of the conventional cell.", "The remaining notes are on the crystal's structure and ground state.", "In our tests on five chlorides and bromides, the gap in r²SCAN with a U was up to 1.5 eV too narrow. We have tested no fluoride, whose gap may be several eV too narrow.", "r²SCAN+U+rVV10 can choose the wrong magnetic order, or give one to a crystal that really has none."], "caution": "Some of these results are doubtful; see the notes after them.", "values": {"has_imaginary_modes": true, "most_imaginary_frequency_cm-1": -74, "most_imaginary_at": "q = (1, 0, 0)", "highest_frequency_cm-1": 1293, "optical_frequencies_at_gamma_cm-1": [-72, 78, 120, 128, 154, 156, 173, 175, 193, 199, 226, 247, 332, 345, 383, 424, 497, 500, 508, 517, 564, 577, 768, 771, 961, 976, 985, 987, 1168, 1183], "highest_longitudinal_frequency_at_gamma_cm-1": 1289, "frequencies_at_zone_boundary_cm-1": {"q = (1, 0, 0)": [-74, -18, 84, 99, 101, 110, 141, 144, 155, 156, 175, 192, 196, 245, 277, 334, 342, 404, 407, 496, 506, 509, 513, 573, 575, 770, 772, 946, 959, 995, 1007, 1158, 1293], "q = (1, 0, 1/2)": [-67, 66, 89, 91, 104, 113, 133, 146, 159, 172, 179, 186, 188, 229, 275, 319, 353, 410, 412, 491, 505, 512, 516, 564, 570, 768, 768, 975, 976, 1019, 1020, 1203, 1218], "q = (0, 0, 1/2)": [-66, 60, 66, 71, 103, 126, 134, 138, 144, 158, 178, 192, 201, 216, 294, 308, 363, 396, 422, 488, 509, 516, 517, 554, 582, 769, 770, 968, 981, 985, 1118, 1179, 1187], "q = (1/2, 1/2, 1/2)": [-30, 19, 86, 104, 114, 116, 126, 132, 137, 157, 188, 195, 195, 226, 281, 332, 344, 402, 416, 500, 505, 508, 516, 561, 570, 768, 769, 946, 971, 1030, 1074, 1172, 1200], "q = (1/2, 1/2, 0)": [-14, 48, 79, 92, 106, 114, 126, 142, 151, 153, 164, 200, 203, 236, 256, 332, 343, 395, 414, 500, 506, 509, 513, 568, 576, 768, 771, 959, 985, 998, 1020, 1198, 1200]}, "dispersion_cm-1": {"(ζ, 0, 0)": {"ζ = 0": [-72, 0, 0, 0, 78, 120, 128, 154, 158, 173, 175, 193, 199, 242, 286, 332, 345, 383, 425, 497, 503, 508, 517, 571, 577, 771, 773, 961, 976, 985, 987, 1168, 1292], "ζ = 1/2*": [-72, -20, 47, 66, 90, 124, 134, 153, 157, 163, 177, 193, 195, 245, 280, 333, 344, 390, 419, 497, 506, 507, 515, 573, 576, 769, 774, 951, 966, 992, 999, 1163, 1292], "ζ = 1": [-74, -18, 84, 99, 101, 110, 141, 144, 155, 156, 175, 192, 196, 245, 277, 334, 342, 404, 407, 496, 506, 509, 513, 573, 575, 770, 772, 946, 959, 995, 1007, 1158, 1293]}, "(0, ζ, 0)": {"ζ = 0": [0, 0, 0, 27, 78, 120, 129, 154, 156, 173, 175, 193, 201, 226, 247, 332, 345, 383, 424, 500, 501, 508, 517, 564, 577, 768, 771, 976, 985, 987, 1053, 1168, 1183], "ζ = 1/2*": [25, 47, 82, 98, 102, 114, 126, 133, 149, 157, 180, 181, 212, 233, 253, 332, 342, 394, 414, 498, 504, 510, 514, 567, 577, 767, 772, 962, 975, 1000, 1038, 1166, 1217], "ζ = 1": [-74, -18, 84, 99, 101, 110, 141, 144, 155, 156, 175, 192, 196, 245, 277, 334, 342, 404, 407, 496, 506, 509, 513, 573, 575, 770, 772, 946, 959, 995, 1007, 1158, 1293]}, "(0, 0, ζ)": {"ζ = 0": [-72, 0, 0, 0, 78, 120, 128, 154, 159, 173, 175, 193, 199, 230, 301, 332, 345, 383, 438, 497, 500, 508, 517, 564, 577, 770, 771, 961, 976, 987, 1122, 1168, 1203], "ζ = 1/4*": [-68, 41, 45, 75, 89, 124, 134, 139, 147, 161, 176, 192, 196, 230, 299, 317, 357, 389, 430, 491, 503, 513, 518, 559, 580, 769, 771, 964, 981, 985, 1120, 1172, 1197], "ζ = 1/2": [-66, 60, 66, 71, 103, 126, 134, 138, 144, 158, 178, 192, 201, 216, 294, 308, 363, 396, 422, 488, 509, 516, 517, 554, 582, 769, 770, 968, 981, 985, 1118, 1179, 1187]}}, "density_of_states": {"bin_width_cm-1": 100, "percent_of_modes": [10, 25, 7, 8, 7, 15, 0, 6, 0, 7, 5, 4, 2], "percent_imaginary": 3.1}, "mean_frequency_cm-1": null, "zero_point_energy_meV_per_atom": null, "vibrational_entropy_J_per_K_mol_atoms": null, "isochoric_heat_capacity_J_per_K_mol_atoms": null}, "structure": {"cell": {"a": 9.282, "b": 5.396, "c": 5.049, "beta": 105.56}, "sites": [["Mn", "2a", 0, 0, 0], ["B", "4i", 0.2008, 0, 0.6792], ["F", "4i", 0.1595, 0, 0.3875], ["F", "4i", 0.3523, 0, 0.7765], ["F", "8j", 0.1328, 0.206, 0.7723]], "relaxed_in": "r²SCAN+U+rVV10 (U = 1.7 eV on Mn)", "starting_structure": "a calculated one from the Alexandria database"}, "ground_state": {"method": "r²SCAN+U+rVV10", "program": "our DFT code", "energy_above_hull_meV_per_atom": 52, "magnetic_order": "ferromagnetic", "kind_of_order_is_decided_in_this_method": false}, "notes_on_the_results": {"notes": ["There are imaginary modes at 6 of the 6 wavevectors that were calculated. The lowest calculated mode is 74i cm⁻¹ at the zone-boundary point q = (1, 0, 0). It has 65% of its kinetic energy on Mn and 35% on F, and moves the atoms mostly along b. Mn moves furthest. So the crystal would distort at 0 K, unless zero-point motion prevents it. Heat can make such a structure stable, which harmonic phonons can't show.", "The sums over the modes don't count as values, since they need every mode to be real. With every imaginary mode, which is 3.1% of all, taken as a real one of the same size, the sums over the zone give a mean frequency of 445 cm⁻¹, a zero-point energy of 82.8 meV per atom, and at 298 K an entropy of 21.0 and a heat capacity of 17.1 J/(K·mol of atoms). The lowest gap in the spectrum runs from 363 to 383 cm⁻¹.", "The forces are those of its calculated ferromagnetic order at 0 K.", "The remaining notes are on the crystal's structure and ground state.", "The crystal lies 52 meV per atom above another structure of this formula, a measured one (COD 4331423) in space group Pnma.", "The magnetic order is undecided, since the lowest states are too close to rank with confidence.", "The gap depends on the order: in r²SCAN+U+rVV10 and on the same k-points, another state, with opposed spins and no net moment, has a gap that is 0.10 eV wider."]}, "run_times": {"this_property": ["Our DFT code, r²SCAN+U+rVV10 single point (11 atoms, 120 k-points, spin-polarised): 20 s on 4 vCPUs (Intel Xeon).", "Our DFT code, r²SCAN+U+rVV10 single point, 91 runs (spin-polarised): from 6 s (11 atoms, 120 k-points) to 44 s (22 atoms, 60 k-points) on 16 vCPUs, summing to 34 min.", "Our DFT code, PBEsol+U single point (11 atoms, 72 k-points, spin-polarised): 11 s on 4 vCPUs (Intel Xeon).", "Our DFT code, PBEsol+U relaxation, 2 runs (11 atoms, spin-polarised): 9 s (60 k-points, 2 steps) and 46 s (72 k-points, 13 steps) on 4 vCPUs (Intel Xeon).", "Our DFT code, PBEsol+U relaxation (11 atoms, 252 k-points, spin-polarised, 2 steps): 8 s on 16 vCPUs (Intel Xeon).", "Our DFT code, PBEsol+U single point with band energies (11 atoms, 252 k-points, bands at 123 k-points, spin-polarised): 21 s on 16 vCPUs (Intel Xeon).", "Our DFT code, PBEsol+U single point with band energies (11 atoms, 252 k-points, bands at 12 k-points, spin-polarised): 18 s on 4 vCPUs (Intel Xeon).", "Our DFT code, PBEsol+U DFPT permittivity and Born charges with their ground state (11 atoms, 60 k-points, further k-points of its own for the field's response, spin-polarised): 15 s on 16 vCPUs (Intel Xeon).", "phonopy, phonon spectrum and thermal properties from given force constants (11 atoms): 6 s on 4 vCPUs (AMD EPYC).", "phonopy, phonon density of states from given force constants (11 atoms): 4 s on 4 vCPUs (AMD EPYC).", "phonopy, phonon dispersion from given force constants (11 atoms): 2 s on 4 vCPUs (AMD EPYC).", "Together these used 9.5 vCPU-hours."]}}